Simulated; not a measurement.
{"formula": "Cr2Fe5", "space_group": "I4/mmm", "property": "electric field gradients and quadrupole couplings", "method": {"name": "r²SCAN", "program": "dft", "known_error": "In our tests on 74 crystals, none a known magnet or with a U, 83 quadrupole couplings lay typically 10% from the measured ones, but small ones can be far off, and in four salts with nearly degenerate d orbitals Fe's Mössbauer splittings were mostly 1.6 to 3 times too large."}, "notes": ["The gradients are for atoms at rest. Vzz is the tensor's principal value of largest size. A coupling is the size of eQVzz/h, for the isotope's tabulated quadrupole moment Q (Stone, IAEA, INDC(NDS)-0833, 2021). A site's number counts its element's sites in the structure's order.", "The gradients are those of the magnetic state, whose order, uneven filling of the orbitals or slight distortion can give a site a gradient or an asymmetry that the structure's symmetry forbids. Where it makes a site's atoms differ, the largest is given. An NQR line leaves out the hyperfine field of that order, which would split it.", "The remaining notes are on the crystal's structure and ground state.", "r²SCAN puts the magnetic metals Cr, Fe and Co too low in energy beside many of their compounds, so one that has been made can seem unstable, most of all where that element is among its competing phases.", "r²SCAN can give a metal moments that are too large, or that the real one lacks, and can choose the wrong order."], "caution": "Some of these results are doubtful; see the notes after them.", "structure": {"cell": {"a": 2.891, "c": 20.229}, "sites": [["Cr", "4e", 0, 0, 0.2866], ["Fe", "2a", 0, 0, 0], ["Fe", "4e", 0, 0, 0.1384], ["Fe", "4e", 0, 0, 0.4296]], "relaxed_in": "r²SCAN", "starting_structure": "a calculated one from the Alexandria database"}, "values": {"sites": {"Cr": {"Vzz_1e21_V_per_m2": 0.03}, "Fe1": {"Vzz_1e21_V_per_m2": -0.55, "asymmetry": 0.0}, "Fe2": {"Vzz_1e21_V_per_m2": -1.05, "asymmetry": 0.0}, "Fe3": {"Vzz_1e21_V_per_m2": 1.13, "asymmetry": 0.0}}}, "ground_state": {"method": "r²SCAN", "program": "dft", "energy_above_hull_meV_per_atom": 78, "magnetic_order": "antiferromagnetic"}, "notes_on_the_results": {"notes": ["At Cr, a coarser mesh of k-points changes the gradient by 104%.", "By Löwdin's projections, Cr's d orbitals hold 5.11 electrons, and dxy + dx²−y² − (dxz + dyz)/2 − dz² is 0.00, with z along the axis of Vzz. These counts move charge from anions to cations, so they compare only between sites with like neighbours, and to about 0.03 electron. A positive imbalance makes Vzz more positive, but uneven p orbitals, which aren't counted, often outweigh it.", "At Fe1, Fe2 and Fe3, a coarser mesh of k-points may change the gradient by up to a quarter, or by 0.04 × 10²¹ V/m² where it is small.", "At Cr the asymmetry comes out as 0.00, with Vzz along c, and 53Cr's coupling and highest NQR line as 0.11 and 0.055 MHz. Only Vzz is given as a value, and it shows only that the gradient is near zero, since in a metal so small a one may be mostly the k-mesh's noise."]}, "run_times": {"this_property": ["r²SCAN single point with electric field gradients, 2 runs (14 atoms, spin-polarised): 25 s (576 k-points) and 49 s (1,156 k-points) on 16 vCPUs.", "r²SCAN single point (14 atoms, 576 k-points, spin-polarised): 34 s on 16 vCPUs (AMD EPYC).", "Together these used 29 vCPU-minutes."]}}